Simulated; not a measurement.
{"formula": "MgTa2O6", "space_group": "P4_2/mnm", "property": "point defect", "of": {"defect": "Ta vacancy"}, "method": {"name": "r²SCAN supercell at one k-point, searched from several starting structures in PBEsol, corrected for its size, and set against HSE06's band edges", "program": "VASP 6.6.1, with our DFT code for the band edges and the permittivity, our DFT code for the search for higher spins, and pydefect 0.10.1 for the correction", "known_error": "This sort of defect wasn't checked systematically, but donors' levels deeper than 0.1 eV were 0.4 eV from measured ones on average, and anion vacancies' 0.6 eV, and localised holes were up to 0.8 eV too deep; formation energies were 0.5 eV off for Schottky and Frenkel pairs, nearly all in halides, and a like calculation of neutral oxygen vacancies was 0.8 eV off."}, "notes": ["Charges from +1 to −5 were calculated, in a supercell of 90 atoms whose images lie 10.3 Å apart. There, at one mean-value k-point, away from Γ, VASP relaxed 54 defect structures with PBEsol, and then, with r²SCAN, the best at each charge that the defect held. A relaxation stops, often at its first step in the second functional, once it is predicted to gain under 4 meV more in the first or 8 meV in the second, and that gain is counted. One that runs out of steps may have up to 50 meV left. The size correction (after Kumagai and Oba) uses a static permittivity of 31 to 32 by axis.", "The remaining notes are on the crystal's structure and ground state.", "A real form can lie above another if it is made at high pressure or temperature. DFT can also misrank two forms, as r²SCAN puts rutile above anatase, and hcp Co above bcc.", "In a wide-gap oxide of Ti, V, Nb, Ta, Mo or W, the gap in r²SCAN is typically 0 to 15% below the measured edge of absorption, by our tests."], "caution": "Some of these results are doubtful; see the notes after them.", "values": {"host_band_gap_eV": 4.4, "stable_charges": null, "transition_levels": [{"charges": "+1/0", "above_valence_band_eV": null, "below_conduction_band_eV": null}, {"charges": "0/-4", "above_valence_band_eV": 1.52, "below_conduction_band_eV": 2.88}, {"charges": "-4/-5", "above_valence_band_eV": 1.57, "below_conduction_band_eV": 2.83, "kind": "hole localised at the defect"}], "formation_energy_with_fermi_level_at_valence_band_top_eV": {"+1": null, "0": 7.68, "-1": 9.26, "-2": 10.96, "-3": null, "-4": null, "-5": null}, "formation_energy_with_fermi_level_in_mid_gap_eV": null, "growth_for_these_energies": {"favours_the_defect": "most", "chemical_potentials_from_elements_at_0_K_eV": {"Ta": -8.31}, "in_equilibrium_with": ["O₂ gas at 1000 K and 1 bar", "solid Mg₄Ta₂O₉ from the Materials Project"]}, "opposite_growth": {"chemical_potentials_from_elements_at_0_K_eV": {"Ta": 0.0}, "in_equilibrium_with": ["elemental Ta"], "adds_to_formation_energy_eV": 8.31}, "unpaired_electrons": {"+1": 2, "0": 1, "-4": null, "-5": null}}, "structure": {"cell": {"a": 4.724, "c": 9.191}, "sites": [["Mg", "2a", 0, 0, 0], ["Ta", "4e", 0, 0, 0.3322], ["O", "4f", 0.3106, 0.3106, 0], ["O", "8j", 0.2977, 0.2977, 0.3244]], "relaxed_in": "r²SCAN", "starting_structure": "a measured one from the Crystallography Open Database"}, "ground_state": {"method": "r²SCAN", "program": "our DFT code", "energy_above_hull_meV_per_atom": 6, "magnetic_order": "none"}, "notes_on_the_results": {"notes": ["Aligned by the mean electrostatic potential, HSE06's valence-band top lies 0.72 eV below r²SCAN's, and its conduction-band bottom 0.31 eV above r²SCAN's, whose gap is 3.37 eV with the supercell's settings. These values leave out spin–orbit coupling, which hardly changes the ground state's gap. Unless it is said below, a deep level stays put while those edges move, so its depth changes by that edge's shift.", "At the level (−4/−5) the hole is localised on and around one O (one with 1 Mg and 1 Ta neighbours). Its energy is taken from the orbital that it empties, in the distorted cell with that orbital filled, since r²SCAN would spread it out, and moves with the valence-band top from r²SCAN to HSE06.", "At a charge of −5, its 6 nearest O (at first 1.99 Å away) move about 0.2 Å outwards. At a charge of 0, with one unpaired electron and 78% of the atoms' spin on two O, one O atom nearby moves 1.8 Å, into the empty site, and then has 2 O at 1.34 to 1.39 Å. At a charge of +1, with two unpaired electrons and 74% of the atoms' spin on three O, one O atom nearby moves 2.5 Å, into the empty site, and then has 2 O at 1.34 to 1.38 Å. At a charge of −4 the defect has the localised hole. 52% of its orbital is on one O, with 36% on another O nearby. The first O's bond to Ta, of 1.79 Å, lengthens by 0.07 Å, and its bond to Mg, of 1.93 Å, lengthens by 0.08 Å.", "At a charge of −3 it or the atoms near it can rearrange, but the best such structure that was found seems to miss being stable by 0.52 eV (which isn't settled) where it comes nearest: one O atom nearby moves 1.0 Å, and then has 1 O at 1.46 Å.", "Where a closed shell's last filled and first empty orbitals lay close in energy and were at least partly localised, our DFT code relaxed it in r²SCAN both without spin and as a triplet. For the charge of +1, where they lay 0.30 eV apart, the triplet was then relaxed in VASP too, and there it lies 0.31 eV lower than the closed shell, and so takes its place. No state with opposed spins and no net moment was sought.", "At a charge of 0 the defect can capture an electron from the conduction-band bottom, which frees 2.82 eV. Its luminescence isn't settled, since with the atoms held the charge of −1 didn't stay on the defect, so these numbers are only for information. The atoms then move, and give 3.00 eV to phonons, which is more than that, so it gives off no light. Of that relaxation, 0.18 eV is the correction for the cell's size, mostly for the ions' polarisation beyond it. The motion and its forces are only those within the cell. By the forces that set off that motion, the phonons' mean energy is 10 meV, and so the Huang–Rhys factor is 309. The two states' parabolas cross 0.00 eV up, which is the classical barrier to capture without light. Any error in HSE06's gap passes into these energies. This capture is at the level (0/−1), 1.58 eV above the valence-band top and 2.82 eV below the conduction-band bottom. That isn't among the levels above, since the state at a charge of −1 seems to miss being stable by 0.06 eV (which isn't settled) where it comes nearest. In that state, with two unpaired electrons and 76% of the atoms' spin on two O, one O atom nearby moves 1.6 Å, and then has 1 O at 1.26 Å.", "At a charge of −3 or above, the vacancy's holes can bond the anions around it in many ways. So further starting structures brought those anions together, or moved one towards the empty site. The most promising new structures, if any, were also relaxed in r²SCAN, and count where it finds them clearly lower. A still lower one isn't ruled out. At a charge of −5 the correction for the cell's size is 2.3 eV. It takes the charge as a point, and hasn't been tested here at so high a charge, so what rests on that state is less sure than usual.", "This method gives each carrier all of its band edge's move from r²SCAN to HSE06, or none of it, though a carrier may really take a part. Carriers that several atoms near the defect share are given none, which may leave the calculated state too low at a charge of +1, 0 and −1. So the energy at a charge of +1 turns on that, and isn't settled. That leaves the list of stable charges and the level (+1/0) unsettled.", "With the Fermi level at the conduction-band bottom, Mg on Ta's site and a distant vacancy of Mg together seem to cost less, so there this vacancy may turn into such a pair. By this method a hole also traps itself in the perfect crystal, by 0.43 eV, so no more than the rest of its depth binds it to the defect.", "These numbers aren't settled, and are only for information. The charges that came out stable are +1, 0, −4 and −5. With the Fermi level at the valence-band top, the formation energy came out at 7.03 eV at a charge of +1. Counted from the valence-band top, the runs put the level (+1/0) at 0.65 eV.", "O₂ is taken as no richer than at 1000 K and 1 bar, and all else is at 0 K. With the Fermi level near enough to the conduction-band bottom its energy is below zero, so it would form until it had pushed the Fermi level back.", "The size correction reaches 2.3 eV, so the energy at a charge of −5 is less sure. Each charge's spin was chosen at a k-point that splits degenerate levels, and in PBEsol unless another came close there or a triplet was run as above, so a higher one may be the true one. Only the nearest neighbours are listed, so longer bonds may be left out. In such a compound of Ta, HSE06's gap may be too wide as well as too narrow, and the levels' depths err with it. The edges' error also passes into the formation energies of charged states, and of those with a shallow or localised carrier.", "Separate calculations, on this crystal or similar ones, suggest that, at a charge of −3, −4 or −5, the vacancy may have a lower structure than this search found, in which an atom of another element has left its own site for the empty one. So the values that this is estimated to change most aren't given, and others may be off by some tenths of an eV. The other values and notes are for the structures that were found, which may persist behind a barrier that wasn't calculated.", "The remaining notes are on the crystal's structure and ground state.", "The crystal lies 6 meV per atom above another structure of this formula, one built by analogy with a form of CdTa₂O₆, in space group Pbcn."]}, "run_times": {"this_property": ["Our DFT code, r²SCAN single point (18 atoms, 75 k-points): 5 s on 4 vCPUs (Intel Xeon 6975P-C).", "Our DFT code, HSE06 single point with band energies (18 atoms, 32 k-points, bands at 1 k-point): 23 s on 16 vCPUs (AMD EPYC).", "Our DFT code, r²SCAN single point with band energies (18 atoms, 108 k-points, bands at 4 k-points): 11 s on 4 vCPUs (AMD EPYC).", "Our DFT code, r²SCAN DFPT Γ-point phonons, permittivity and Born charges with their ground state (18 atoms, 75 k-points, further k-points of its own for the field's response): 22 s on 16 vCPUs (AMD EPYC).", "pydefect, finite-size charge corrections, 71 runs: 2 to 5 s each on 4 vCPUs, summing to 2.7 min.", "Our DFT code, r²SCAN relaxation of a supercell's atoms, to compare its spins, 2 runs (89 atoms, 1 k-point): 3.5 min (3 steps) and 13 min (spin-polarised, 9 steps) on 4 vCPUs (Intel Xeon).", "Its runs, timed or not, include those on the perfect crystal, and any on an element, but not those behind its hull of competing phases."]}}